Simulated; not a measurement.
{"formula": "Sr2Pt4CuGe3", "space_group": "P-4m2", "property": "plasma frequency and Fermi velocity", "method": {"name": "r²SCAN", "program": "The DFT code and BoltzTraP2 26.3.1", "known_error": "In our tests on 28 metals, its plasma frequencies missed the measured ones by 13% in the median and were mostly too high, most of all in the magnets Fe and FeSn, at 1.7 and 2.6 times the measured."}, "notes": ["BoltzTraP2 interpolated the bands from 276 irreducible k-points. The sums over the Fermi surface are at 300 K, without spin–orbit coupling. The plasma frequency is Drude's, unscreened. All electrons are taken to have one mean free path λ, which isn't calculated. Correlations that make electrons heavier are left out."], "values": {"plasma_frequency_eV": 4.5, "rms_fermi_velocity_1e5_m_per_s": 5.6, "resistivity_times_mean_free_path_1e-16_ohm_m2": 14.0, "lowest_plasma_frequency_eV": 3.33, "highest_plasma_frequency_eV": 4.99, "resistivity_times_mean_free_path_along_best_axis_1e-16_ohm_m2": 11.4, "resistivity_times_mean_free_path_along_worst_axis_1e-16_ohm_m2": 26.1}, "structure": {"cell": {"a": 4.375, "c": 10.112}, "sites": [["Sr", "2g", 0, 0.5, 0.2568], ["Pt", "1a", 0, 0, 0], ["Pt", "1b", 0.5, 0.5, 0], ["Pt", "2g", 0, 0.5, 0.6275], ["Cu", "1c", 0.5, 0.5, 0.5], ["Ge", "1d", 0, 0, 0.5], ["Ge", "2g", 0, 0.5, 0.8731]], "relaxed_in": "r²SCAN", "starting_structure": "a calculated one from the Alexandria database"}, "ground_state": {"method": "r²SCAN", "program": "dft", "energy_above_hull_meV_per_atom": 9, "magnetic_order": "none"}, "notes_on_the_results": {"notes": ["The plasma frequency is 4.99 eV in the ab plane and 3.33 along c, with a root mean square of 4.50. On their own k-mesh, these sums have 0.48 states per eV and atom at the Fermi level.", "The resistivity times λ is 11.4 × 10⁻¹⁶ Ω m² in the ab plane and 26.1 along c, with a harmonic mean of 14.0."]}, "run_times": {"this_property": ["r²SCAN single point with band energies (10 atoms, 256 k-points, bands at 50 k-points): 37 s on 4 vCPUs (AMD EPYC).", "r²SCAN single point with band energies, 4 runs (10 atoms, 256 k-points): from 12 s (bands at 126 k-points) to 47 s (bands at 320 k-points) on 16 vCPUs (AMD EPYC), summing to 2.0 min.", "BoltzTraP2, band interpolation and Boltzmann transport, 3 runs (10 atoms): from 7 s (7 bands, 50 irreducible k-points) to 7 s (7 bands, 276 irreducible k-points) on 4 vCPUs (AMD EPYC), summing to 21 s.", "Together these used 37 vCPU-minutes."]}}